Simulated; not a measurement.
{"what": "The passage of one Fe atom through monolayer InSe with one Se vacancy in the upper face.", "series": ["Metals through monolayer InSe with one Se vacancy in the upper face (the metal changes)", "Fe through openings in monolayer InSe (the opening changes)", "Fe through sheets with one chalcogen vacancy in the upper face (the sheet changes)"], "method": "Plane-wave PAW DFT in our DFT code, with a smooth cutoff about 510 eV, Gaussian smearing of 0.01 eV, a dipole correction and a search for lower electronic states at each minimum and top. Structures, and every value that names no other method, are from r²SCAN+rVV10 on Γ alone, at its own lattice constant. The values of HSE06+rVV10, rev-vdW-DF2, RPBE are single points at those structures, and not their own minima or saddles. HSE06's rVV10 has our DFT code's own fitted damping. RPBE has no dispersion. Each value under energies includes the change that r²SCAN+rVV10 gave on a Γ-centred 3×3 k-mesh. The periodic cell is neutral, with one guest, and the sheet free-standing, with no substrate, metal film or field. Energies are static, with no zero-point or thermal terms, and with collinear spin and no spin–orbit coupling.", "search": "The learned potential PET-MAD-S 1.6 proposed the structures: it dropped the atom on up to ten spots of each face (or of one, where they're alike) and put it at 16 random places in the sheet, all within 2.9 Å of the defect's middle, and relaxed 4 ways through, of which 3 had their minima relaxed in DFT. The minima and tops given here were then relaxed in r²SCAN+rVV10, with every atom free and the cell fixed, the tops by a climbing elastic band. The atom was also dropped into the widest channel in r²SCAN+rVV10 itself. The path is the lowest over all those hops, which may be joined through copies by symmetry. Hops that looked far lower than the highest weren't climbed. No path was tried on which the atom stays behind in place of one of the sheet's, so a lower route may exist.", "lab_check": "The barriers are unchecked, as we found no measured one for a metal's passage through a known opening. Against related measurements, mostly on supported sheets or bulk crystals, r²SCAN+rVV10 missed two of our marks. Taking a top under the free atom's energy plus 0.3 eV as passable, it gave 4 of 5 reported outcomes (3 of them inferred with DFT's help), but not the only one that was blocked, Au at bilayer silica. For K on graphene it gave a binding 46% (0.46 eV) stronger, and a height just over 7% lower, than those on graphite, against marks of 25% and 7%. It met our marks on 6 bond lengths in graphene's holes (1.2% off on average; 4 are EXAFS fits of N-doped carbon powders) and on adatoms' sites and magnetism (5 of 6 right, but not Co's site).", "known_errors": "The search can miss a lower path or minimum. A second one, with other random starts and twice the effort, moved 5 of 58 random cases' barriers by over 0.1 eV: one down by 0.4 eV (53%), and four up by 8 to 14%. Another learned potential led DFT to a barrier over 0.1 eV lower in 2 of 27 (by 4 to 5%), and to such a deeper minimum in 1 of 28 (by 7% of its binding). Cells about twice as large moved 10 barriers by 0.05 eV on average (1.5% of their mean, but 45% of the smallest), and their binding energies by up to 7%, though the cases that depend most on the k-mesh weren't among them. In 4 cases VASP, on the same structures, differed by up to 0.02 eV in the barrier (at most 8%) and up to 0.13 eV in the binding energy (29% of that one).", "definitions": "A minimum counts if the guest has pulled none of the sheet's atoms from its place and lies within 3.7 Å of the defect's axis, or else only where no other was found. A landing is the lowest such one that an atom dropped from that side relaxed into, which can lie within the sheet, or at which the proposed paths stopped at over 3.2 Å from the middle on that side, if the way from there has the same top. A barrier is the path's top over that landing, so it leaves out the energy to get away again afterwards. The binding energy is the free atom's and the empty sheet's, less that of the deepest minimum that counts, which needn't lie on the path. A height is over the sheet's middle plane, as that lies about the atom. The solid metal is bcc Fe. An atom is out of its place if it has lost over half of its bonds or, except at a landing, if the guest has taken its site. Such exchanges weren't searched for, and can lie much deeper.", "empty_sheet": {"cell": "In32Se31", "unstrained_lattice_constant_A": 4.007, "faces_are_alike": false, "widest_straight_channel_radius_to_the_nuclei_A": 2.16, "cell_moment_muB": {"r²SCAN+rVV10": 0.0, "HSE06+rVV10": 0.0, "rev-vdW-DF2": 0.0, "RPBE": 0.0}, "highest_filled_and_lowest_empty_level_from_the_upper_vacuum_eV": {"r²SCAN+rVV10": [-5.92, -4.2], "HSE06+rVV10": [-6.11, -4.07]}, "about": "This is the lowest form that was found from starts near the plain cut. One whose atoms have hopped to other sites could be lower.", "largest_move_as_the_opening_relaxed_A": 0.35}, "free_atom_moment_muB": {"r²SCAN+rVV10": 4.0, "HSE06+rVV10": 4.0, "rev-vdW-DF2": 4.0, "RPBE": 4.0}, "energies": {"barrier_from_above_eV": {"r²SCAN+rVV10": 0.97, "HSE06+rVV10": 0.85, "rev-vdW-DF2": 0.88, "RPBE": 0.96}, "barrier_from_below_eV": {"r²SCAN+rVV10": 0.58, "HSE06+rVV10": 0.59, "rev-vdW-DF2": 0.49, "RPBE": 0.61}, "binding_energy_eV": {"r²SCAN+rVV10": 3.92, "HSE06+rVV10": 2.98, "rev-vdW-DF2": 3.99, "RPBE": 3.34}, "top_over_the_free_atom_eV": {"r²SCAN+rVV10": -1.9, "HSE06+rVV10": -1.28, "rev-vdW-DF2": -2.03, "RPBE": -1.33}, "top_over_the_deepest_minimum_eV": {"r²SCAN+rVV10": 2.02, "HSE06+rVV10": 1.7, "rev-vdW-DF2": 1.96, "RPBE": 2.01}, "deepest_minimum_over_the_solid_metal_eV": {"r²SCAN+rVV10": 0.97}, "top_over_the_solid_metal_eV": {"r²SCAN+rVV10": 2.99}}, "agreement": {"barrier_from_above": "The 4 functionals span 0.12 eV (12% of r²SCAN+rVV10's value), and agree on the sign.", "binding_energy": "The 4 functionals span 1.01 eV (26% of r²SCAN+rVV10's value), and agree on the sign.", "top_over_the_free_atom": "The 4 functionals span 0.75 eV (39% of r²SCAN+rVV10's value), and agree on the sign."}, "rates": {"about": "log₁₀ of the passages a second of an atom at the upper landing, by Arrhenius's law with an assumed, and not calculated, attempt frequency of 10¹³ per second. It leaves out getting away on the far side, and the atom's leaving by easier ways.", "at_100_C": {"r²SCAN+rVV10": -0.1, "HSE06+rVV10": 1.5, "rev-vdW-DF2": 1.1, "RPBE": 0.0, "spread_in_decades": 1.6}, "at_400_C": {"r²SCAN+rVV10": 5.7, "HSE06+rVV10": 6.6, "rev-vdW-DF2": 6.4, "RPBE": 5.8, "spread_in_decades": 0.9}}, "landing_from_above": {"height_A": 2.69, "nearest_neighbours_A": {"Se": [2.32, 2.37], "In": [2.63, 2.63, 2.7]}, "guest_hirshfeld_moment_muB": 2.69, "guest_bader_charge_e": 0.4, "sheet_bonds_opened": ["In–Se from 2.68 to 3.32 Å"], "largest_move_of_a_sheet_atom_A": 0.42, "cell_moment_muB": {"r²SCAN+rVV10": 2.0, "HSE06+rVV10": 2.0, "rev-vdW-DF2": 2.0, "RPBE": 2.0}, "highest_filled_and_lowest_empty_level_from_the_upper_vacuum_eV": {"r²SCAN+rVV10": [-5.43, -4.6], "HSE06+rVV10": [-5.5, -4.5]}}, "landing_from_below": {"height_A": -2.89, "nearest_neighbours_A": {"Se": [2.33, 2.36, 2.61], "In": [2.6, 2.92]}, "guest_hirshfeld_moment_muB": 2.98, "guest_bader_charge_e": 0.64, "sheet_bonds_opened": ["In–Se from 2.65 to 3.34 Å"], "largest_move_of_a_sheet_atom_A": 0.65, "cell_moment_muB": {"r²SCAN+rVV10": 4.0, "HSE06+rVV10": 4.0, "rev-vdW-DF2": 4.0, "RPBE": 4.0}, "highest_filled_and_lowest_empty_level_from_the_upper_vacuum_eV": {"r²SCAN+rVV10": [-5.1, -4.58], "HSE06+rVV10": [-5.22, -4.47]}}, "deepest_minimum": {"height_A": 0.27, "nearest_neighbours_A": {"In": [2.53, 2.53, 2.53, 2.66, 2.66, 2.67]}, "guest_hirshfeld_moment_muB": 2.15, "guest_bader_charge_e": -0.05, "largest_move_of_a_sheet_atom_A": 0.32, "cell_moment_muB": {"r²SCAN+rVV10": 2.0, "HSE06+rVV10": 2.0, "rev-vdW-DF2": 2.0, "RPBE": 2.0}, "highest_filled_and_lowest_empty_level_from_the_upper_vacuum_eV": {"r²SCAN+rVV10": [-5.48, -4.1], "HSE06+rVV10": [-5.94, -3.93]}}, "top_of_the_path": {"height_A": -1.47, "nearest_neighbours_A": {"Se": [2.46, 2.63, 2.68], "In": [2.56, 2.62, 2.66]}, "guest_hirshfeld_moment_muB": 2.67, "guest_bader_charge_e": 0.48, "largest_move_of_a_sheet_atom_A": 0.53, "cell_moment_muB": {"r²SCAN+rVV10": 2.0, "HSE06+rVV10": 2.0, "rev-vdW-DF2": 2.0, "RPBE": 2.0}, "highest_filled_and_lowest_empty_level_from_the_upper_vacuum_eV": {"r²SCAN+rVV10": [-5.1, -4.58], "HSE06+rVV10": [-5.22, -4.47]}, "energy_of_bending_the_sheet_alone_eV": 1.07}, "path": {"about": "From above to below, in r²SCAN+rVV10, without the finer mesh. Energies count from the landing from above, and the images' include the smearing's entropy.", "steps": [{"minimum_eV": 0.0, "height_A": 2.69, "nearest_neighbours_A": {"Se": [2.32, 2.37], "In": [2.63, 2.63, 2.7]}}, {"hop": "climbed", "top_eV": 0.54, "images_height_A": [2.69, 2.52, 2.26, 1.76, 1.26, 0.91, 0.6, 0.24, 0.2], "images_eV": [0.0, 0.09, 0.29, 0.54, 0.43, 0.41, 0.19, -0.11, -0.17], "images_cell_moment_muB": [2.0, 2.0, 2.0, 2.0, 2.0, 2.0, 4.0, 4.0, 4.0]}, {"minimum_eV": -0.17, "height_A": 0.2, "nearest_neighbours_A": {"Se": [2.37, 2.52], "In": [2.67, 2.69]}}, {"hop": "climbed", "top_eV": 0.98, "images_height_A": [0.2, 0.23, 0.19, -0.03, -0.44, -0.9, -1.47, -2.37, -2.89], "images_eV": [-0.17, 0.08, 0.35, 0.63, 0.61, 0.82, 0.98, 0.58, 0.39], "images_cell_moment_muB": [4.0, 4.0, 2.0, 2.0, 2.0, 2.0, 2.0, 4.0, 4.0]}, {"minimum_eV": 0.39, "height_A": -2.89, "nearest_neighbours_A": {"Se": [2.33, 2.36, 2.61], "In": [2.6, 2.92]}}], "crosses_this_far_from_the_axis_A": 2.1}, "structures": {"about": "Cartesian positions in Å, from r²SCAN+rVV10, of the guest and of 24 of the sheet's atoms about its way.", "cell": [[16.03, 0.0, 0.0], [-8.015, 13.882, 0.0], [0.0, 0.0, 19.0]], "empty": ["In -1.70 0.98 1.35", "In -1.94 1.12 -1.46", "Se 0.00 0.00 -2.88", "Se -1.94 3.34 2.62", "Se -2.00 3.47 -2.66", "In 0.00 -1.97 1.35", "In 0.00 -2.24 -1.46", "Se 1.92 -3.35 2.62", "Se 2.01 -3.47 -2.66", "In 1.70 0.98 1.35", "In 1.94 1.12 -1.46", "Se 3.86 0.01 2.62", "Se 4.01 0.00 -2.66", "In 0.00 4.62 1.38", "In 0.00 4.64 -1.40", "Se 1.94 3.34 2.62", "Se 2.00 3.47 -2.66", "In -5.96 1.16 1.42", "Se -3.86 0.01 2.62", "Se -4.01 0.00 -2.66", "In -4.00 -2.31 1.38", "In -4.02 -2.32 -1.40", "Se -1.92 -3.35 2.62", "Se -2.01 -3.47 -2.66"], "landing_from_above": ["Fe -2.07 -1.24 2.72", "In -1.80 0.99 1.36", "In -1.92 1.17 -1.45", "Se 0.03 0.04 -2.82", "Se -1.97 3.33 2.62", "Se -2.01 3.50 -2.71", "In 0.16 -1.66 1.40", "In 0.07 -2.19 -1.36", "Se 1.91 -3.33 2.63", "Se 2.01 -3.45 -2.67", "In 1.87 0.95 1.30", "In 2.04 1.18 -1.52", "Se 3.98 0.00 2.62", "Se 4.07 -0.02 -2.74", "In -0.01 4.56 1.34", "In 0.01 4.62 -1.44", "Se 1.95 3.30 2.59", "Se 2.02 3.53 -2.75", "In -6.01 1.17 1.38", "Se -4.10 -0.03 2.86", "Se -3.97 -0.02 -2.65", "In -4.12 -2.42 1.41", "In -4.01 -2.32 -1.38", "Se -2.10 -3.55 2.93", "Se -1.96 -3.42 -2.60"], "landing_from_below": ["Fe -2.16 -0.79 -2.94", "In -1.63 1.26 1.55", "In -2.02 1.21 -1.28", "Se 0.10 -0.12 -2.89", "Se -2.03 3.59 2.81", "Se -1.99 3.46 -2.68", "In 0.25 -2.01 1.43", "In 0.11 -2.37 -1.37", "Se 2.06 -3.49 2.71", "Se 2.07 -3.52 -2.73", "In 1.49 0.78 1.50", "In 1.93 1.16 -1.26", "Se 3.89 -0.01 2.64", "Se 3.93 0.01 -2.60", "In -0.02 4.64 1.47", "In -0.03 4.62 -1.33", "Se 1.92 3.27 2.61", "Se 1.97 3.45 -2.60", "In -5.90 1.16 1.36", "Se -3.83 0.08 2.62", "Se -4.42 -0.23 -3.12", "In -3.93 -2.22 1.37", "In -4.12 -2.32 -1.41", "Se -1.84 -3.29 2.56", "Se -2.01 -3.39 -2.76"], "deepest_minimum": ["Fe 0.07 -0.03 0.01", "In -1.73 0.99 1.47", "In -1.82 1.05 -1.54", "Se 0.02 -0.01 -3.19", "Se -1.97 3.38 2.64", "Se -2.00 3.46 -2.65", "In -0.04 -2.07 1.51", "In -0.03 -2.16 -1.58", "Se 1.94 -3.41 2.65", "Se 2.00 -3.48 -2.66", "In 1.79 1.07 1.52", "In 1.87 1.11 -1.59", "Se 3.94 0.03 2.65", "Se 4.02 0.01 -2.67", "In 0.00 4.62 1.39", "In 0.00 4.62 -1.39", "Se 1.99 3.43 2.68", "Se 2.01 3.50 -2.69", "In -5.98 1.17 1.42", "Se -3.92 0.01 2.64", "Se -4.00 0.00 -2.65", "In -4.00 -2.31 1.39", "In -4.00 -2.31 -1.39", "Se -1.98 -3.44 2.67", "Se -2.02 -3.49 -2.69"], "top_of_the_path": ["Fe -1.96 -0.96 -1.49", "In -1.73 0.92 1.23", "In -2.12 1.59 -1.60", "Se -0.11 -0.02 -2.82", "Se -1.99 3.31 2.54", "Se -2.02 3.77 -2.91", "In 0.25 -1.91 1.59", "In 0.23 -2.38 -1.23", "Se 2.08 -3.51 2.81", "Se 2.06 -3.47 -2.69", "In 1.65 0.82 1.39", "In 1.85 1.10 -1.40", "Se 3.91 -0.02 2.64", "Se 3.95 -0.01 -2.62", "In -0.01 4.56 1.36", "In 0.01 4.69 -1.43", "Se 1.91 3.26 2.59", "Se 1.98 3.45 -2.67", "In -5.97 1.15 1.38", "Se -3.90 0.04 2.59", "Se -4.07 -0.04 -2.76", "In -3.97 -2.31 1.45", "In -4.18 -2.41 -1.34", "Se -1.84 -3.31 2.63", "Se -1.99 -3.40 -2.59"]}, "run_times": ["relaxation with r²SCAN+rVV10 in our DFT code (4 atoms): 9 s on 8 vCPUs (AMD EPYC).", "starting structures, relaxed by the learned potential PET-MAD-S 1.6 (63 atoms): 28 s on 4 vCPUs (AMD EPYC).", "r²SCAN+rVV10 relaxations in our DFT code, with searches for lower electronic states, 27 runs (63 to 64 atoms): 47 to 2,217 s each on 16 vCPUs (AMD EPYC, Intel Xeon).", "a search for resting places and paths, by the learned potential PET-MAD-S 1.6 (64 atoms): 452 s on 8 vCPUs (AMD EPYC).", "r²SCAN+rVV10 climbing elastic band in our DFT code, with a search for lower electronic states at its top, 8 runs (64 atoms): 1,693 to 9,002 s each on 16 vCPUs (AMD EPYC, Intel Xeon).", "single points in our DFT code, with searches for lower electronic states, by r²SCAN+rVV10, rev-vdW-DF2, RPBE, 6 runs (1 to 64 atoms): 396 to 1,392 s each on 16 vCPUs (AMD EPYC, Intel Xeon).", "HSE06+rVV10 single point in our DFT code, started from r²SCAN+rVV10's, with searches for lower electronic states, 4 runs (64 atoms): 38 to 64 s each on one H100.", "single points in our DFT code, with searches for lower electronic states, by r²SCAN+rVV10 (63 atoms): 72 s on 16 vCPUs (Intel Xeon).", "HSE06+rVV10 single point in our DFT code, started from r²SCAN+rVV10's, with searches for lower electronic states (1 atoms): 28 s on one H200.", "HSE06+rVV10 single point in our DFT code, started from r²SCAN+rVV10's, with searches for lower electronic states (63 atoms): 1,038 s on 16 vCPUs (AMD EPYC).", "r²SCAN+rVV10 relaxation of the solid metal in our DFT code (1 atoms): 9 s on 8 vCPUs (AMD EPYC)."]}